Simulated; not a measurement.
{"formula": "Sc5InGa2", "space_group": "I4/mcm", "property": "magnetic ordering temperature, exchange couplings and magnons", "method": {"name": "r²SCAN linear response, with a classical Monte Carlo", "program": "The DFT code and UppASD 6.0.2"}, "notes": ["The spins are turned slightly, with all the electrons free to relax, and the energy is mapped on E = −Σ J e·e over pairs of unit vectors, so a positive J favours parallel spins.", "The response is on a k-mesh of 245 points, with 172 empty bands and a smearing of 0.1 eV.", "The model leaves out anisotropy, which can hold a collinear order against a small gain.", "The Curie–Weiss temperature is much rougher than an ordering temperature, and can have the wrong sign where couplings compete.", "A coupling's neighbours are the number of such pairs that an atom of its first site has, on average.", "An element's sites are numbered as they come in the structure."], "caution": "Some of these results are doubtful; see the notes after them.", "values": {"curie_temperature_K": null, "mean_field_temperature_K": null, "curie_weiss_temperature_K": 61, "model_keeps_the_order": false, "magnon_bandwidth_meV": null, "mean_spins_with_what_they_induce_μB": {"Sc1": 0.11, "Sc2": 0.3}, "chief_couplings": [{"pair": "Sc1–Sc2", "distance_Å": 3.3, "neighbours": 8, "J_meV": 0.62}, {"pair": "Sc2–Sc2", "distance_Å": 3.33, "neighbours": 1, "J_meV": 0.0}, {"pair": "Sc2–Sc2", "distance_Å": 3.41, "neighbours": 1, "J_meV": 6.6}, {"pair": "Sc2–Sc2", "distance_Å": 3.73, "neighbours": 2, "J_meV": 4.09}, {"pair": "Sc2–Sc2", "distance_Å": 3.76, "neighbours": 1, "J_meV": 0.75}, {"pair": "Sc2–Sc2", "distance_Å": 3.84, "neighbours": 4, "J_meV": -0.08}, {"pair": "Sc2–Sc2", "distance_Å": 5.88, "neighbours": 2, "J_meV": -0.48}, {"pair": "Sc2–Sc2", "distance_Å": 5.88, "neighbours": 2, "J_meV": -0.15}, {"pair": "Sc2–Sc2", "distance_Å": 7.06, "neighbours": 4, "J_meV": 0.4}, {"pair": "Sc2–Sc2", "distance_Å": 9.02, "neighbours": 1, "J_meV": 0.72}]}, "structure": {"cell": {"a": 7.28, "c": 13.215}, "sites": [["Sc", "4c", 0, 0, 0], ["Sc", "16l", 0.1656, 0.6656, 0.1424], ["In", "4a", 0, 0, 0.25], ["Ga", "8h", 0.3716, 0.8716, 0]], "relaxed_in": "r²SCAN", "starting_structure": "a calculated one from the Alexandria database"}, "ground_state": {"method": "r²SCAN", "program": "dft", "energy_above_hull_meV_per_atom": 12, "magnetic_order": "ferromagnetic", "kind_of_order_is_decided_in_this_method": false}, "notes_on_the_results": {"notes": ["No d or f shell in it has a moment of over 0.25 μB, so the model takes the atoms with the largest moments for its spins. Such moments needn't act as rigid spins, so its temperatures may be far off.", "In this calculation it is a metal.", "All of one atom's couplings add up to: Sc1 +6.12, Sc2 +16.8 meV. The model fades them out between 7 and 14 Å, and each sum is of the faded ones, though the chief couplings are given whole.", "Cooled in UppASD, the model ends in a spiral or canted state, 0.87 meV per spin below this order. That gain is 10.6% of the cooled state's energy. In that state the Sc1–Sc2 pairs at 3.30 Å that are parallel in this order have a mean cosine of +0.41, and the Sc2–Sc2 pairs at 8.38 Å that are parallel in this order have a mean cosine of −0.77.", "In a classical Monte Carlo (UppASD) the cooled state orders at 43 K, against 76 K in mean field. Since that state isn't the collinear order that was calculated, neither of its temperatures is given as a value. Couplings from small turns may not hold so far from the calculated order, so they suggest only that turning some spins would lower it. Moments this small change their size as they turn, which the model leaves out, so the temperatures may be wrong by a factor of two or more.", "The remaining notes are on the crystal's structure and ground state.", "The magnetic order is undecided, since the lowest states are too close to rank with confidence. DFT often gives a metal weak moments that the real one lacks, so this one's may not be real."]}, "run_times": {"this_property": ["r²SCAN single point (16 atoms, 75 k-points, spin-polarised, light settings): 16 s on 4 vCPUs (AMD EPYC).", "r²SCAN single point with exchange couplings (16 atoms, 245 k-points, spin-polarised): 69 min on 16 vCPUs (AMD EPYC).", "UppASD, classical Heisenberg Monte Carlo temperature scan with the model's ground state (10 spins and 1,696 couplings per cell, supercells of some thousands of spins): 38 s on 16 vCPUs (AMD EPYC).", "Together these used 19 vCPU-hours."]}}